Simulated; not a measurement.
{"formula": "MnRh2Ga4", "space_group": "P4/mmm", "property": "magnetic moments under pressure", "method": {"name": "r²SCAN, from cells of slightly less and more volume with the shape and atoms relaxed, at 0 K", "program": "dft", "known_error": "In our tests of r²SCAN on three strongly magnetic metals, the net moment's fall with pressure was within 12% of the measured one in two of them, but three times too small in YFe₂, and in 29 crystals whose d ln m/d ln V was 1 or more, another meta-GGA found no magnetic order in half, and typically differed by a factor of two in the rest."}, "notes": ["The remaining notes are on the crystal's structure and ground state.", "r²SCAN can give a metal moments that are too large, or that the real one lacks, and can choose the wrong order."], "caution": "The crystal's structure or ground state is in some doubt; see the notes after the results.", "values": {"log_moment_slope_with_log_volume": 0.96, "hydrostatic_bulk_modulus_GPa": 143}, "structure": {"cell": {"a": 4.211, "c": 5.9}, "sites": [["Mn", "1a", 0, 0, 0], ["Rh", "1b", 0, 0, 0.5], ["Rh", "1c", 0.5, 0.5, 0], ["Ga", "4i", 0, 0.5, 0.2655]], "relaxed_in": "r²SCAN", "starting_structure": "a calculated one from the Alexandria database"}, "ground_state": {"method": "r²SCAN", "program": "dft", "energy_above_hull_meV_per_atom": 25, "magnetic_order": "antiferromagnetic"}, "notes_on_the_results": {"notes": ["With 2% less and more volume (steps of 0.02 in ln V), and the shape and atoms relaxed, in the same magnetic order, the pressure changes by +2.99 and −2.72 GPa, which is a bulk modulus of 143 GPa. Each 1% of volume changes a by 0.40% and c by 0.20%.", "The integral of the spin density's size, which is 0.61 μB per atom, changes by −2.02% when squeezed and by +1.83% when stretched, so d ln m/d ln V is 0.96.", "The remaining notes are on the crystal's structure and ground state.", "Against the structure on which the magnetic orders were first compared, the lowest one's relaxation strains the crystal by up to 3.5%."]}, "run_times": {"this_property": ["r²SCAN relaxation in a fixed cell, 5 runs (14 atoms, 432 k-points, spin-polarised): from 19 s (1 step) to 32 s (3 steps) on 16 vCPUs (AMD EPYC), summing to 2.0 min."]}}